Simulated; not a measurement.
{"formula": "K2Na(O2)4", "space_group": "P-1", "property": "Bader charges", "method": {"name": "r²SCAN, with Bader's analysis of the density", "program": "our DFT code", "known_error": "In our tests on over 100 crystals, our DFT code's and VASP's mean charges of an element differed by 0.01 e in the median, and by about 0.3 e at most, in perchlorates, where our DFT code's match a calculation with all the electrons."}, "notes": ["Sites are numbered by element in the order of the structure's list, and are given only where an element's atoms differ by 0.05 e or more.", "A Bader charge is not an oxidation state: in a salt it's usually smaller, and in an alloy it also counts how the atoms share the space.", "Our own script averages the atoms' charges, and gives any maximum of the density on a bond between two like atoms of a non-metal or metalloid to those atoms.", "The remaining notes are on the crystal's structure and ground state.", "Where the moments lie on non-metals, the gap in r²SCAN can be far narrower than a hybrid functional's.", "r²SCAN can choose the wrong magnetic order, or give one to a crystal that really has none."], "caution": "The crystal's structure or ground state is in some doubt; see the notes after the results.", "structure": {"cell": {"a": 4.492, "b": 4.551, "c": 8.851, "alpha": 76.79, "beta": 75.12, "gamma": 89.31}, "sites": [["K", "2i", 0.3656, 0.3864, 0.2768], ["Na", "1a", 0, 0, 0], ["O", "2i", 0.037, 0.535, 0.9203], ["O", "2i", 0.1953, 0.274, 0.6283], ["O", "2i", 0.1766, 0.0132, 0.6008], ["O", "2i", 0.4593, 0.9691, 0.0803]], "relaxed_in": "r²SCAN", "starting_structure": "a calculated one from the Alexandria database"}, "values": {"mean_charges_e": {"K": 0.9, "Na": 0.9, "O": -0.34}, "charges_of_unlike_sites_e": {"O1": -0.41, "O2": -0.27, "O3": -0.23, "O4": -0.43}, "mean_basin_volumes_Å3": {"K": 19.3, "Na": 7.8, "O": 15.3}}, "ground_state": {"method": "r²SCAN", "program": "our DFT code", "energy_above_hull_meV_per_atom": 0, "magnetic_order": "ferromagnetic"}, "notes_on_the_results": {"notes": ["The remaining notes are on the crystal's structure and ground state.", "The crystal's relaxation moved far from the starting structure."]}, "run_times": {"this_property": ["Our DFT code, r²SCAN single point with Bader charges (11 atoms, 270 k-points, spin-polarised): 46 s on 16 vCPUs (Intel Xeon)."]}}